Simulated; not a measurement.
{"formula": "Sm3SbO3", "space_group": "C2/m", "property": "dielectric response", "method": {"name": "r²SCAN perturbation theory, at 0 K", "program": "our DFT code", "known_error": "In our tests against measurements, in r²SCAN, electronic permittivities of main-group and closed-shell compounds were typically 4% too high (65 crystals), and static ones from 20 to 40 were 16% off (20, mostly measured at room temperature); in oxides with 4f in the core, three electronic ones were within 7% and four static ones under 30 were 1 to 22% off."}, "notes": ["In our tests on crystals that have gaps under 1.5 eV and no Pb or Bi, the electronic permittivity was up to 40% off.", "The indices and the reflectance, at normal incidence, hold well below the gap and above the vibrations, and the polarisability is by Clausius and Mossotti's relation. A single permittivity is a mean over directions, and the single index and the reflectance follow from the mean electronic permittivity. The principal indices are listed lowest first, and the birefringence is their spread.", "Tensors have x along a and y in the plane of a and b, and a Born tensor is that of the atom at its site's listed position, with a row for each direction of the field. An element's sites are numbered in the structure's order.", "The listed frequencies are harmonic, at Γ and transverse, with each degenerate set given once. Stability away from Γ wasn't calculated.", "The values leave out spin–orbit coupling.", "The remaining notes are on the crystal's structure and ground state.", "Sm is calculated as trivalent, with its 4f electrons held in the core, so their moment and levels are left out. Its PAW file is pslibrary's, regenerated with an added f projector that was set by agreement with VASP.", "Sm's empty 4f level may really lie below the conduction band, and narrow the gap.", "The ground state's values with spin–orbit coupling are our DFT code's without it, plus the changes that VASP finds in r²SCAN, since our DFT code can't add it with our PAW files that hold 4f electrons in the core."], "caution": "Some of these results are doubtful; see the notes after them.", "structure": {"cell": {"a": 13.421, "b": 3.962, "c": 11.985, "beta": 118.65}, "sites": [["Sm", "4i", 0.1196, 0, 0.442], ["Sm", "4i", 0.1287, 0, 0.8987], ["Sm", "4i", 0.3446, 0, 0.7931], ["Sb", "4i", 0.379, 0, 0.3188], ["O", "4i", 0.0638, 0, 0.1991], ["O", "4i", 0.3105, 0, 0.5898], ["O", "4i", 0.3382, 0, 0.9876]], "relaxed_in": "r²SCAN", "starting_structure": "a measured one from the Crystallography Open Database"}, "values": {"static_permittivity": 25.3, "electronic_permittivity": 8.19, "ionic_permittivity": 17.2, "refractive_index": 2.86, "principal_refractive_indices": [2.547, 2.699, 3.286], "birefringence": 0.739, "reflectance_below_the_gap": 0.232, "electronic_polarisability_Å3_per_formula_unit": 23.5, "static_permittivity_tensor": [[20.0, 0, 0.1], [0, 30.6, 0], [0.1, 0, 25.4]], "electronic_permittivity_tensor": [[6.51, 0, 0.14], [0, 10.8, 0], [0.14, 0, 7.26]], "born_charges_e": [{"site": "Sm1", "mean": 4.06, "tensor": [[4.48, 0, -0.01], [0, 4.53, 0], [0.07, 0, 3.16]]}, {"site": "Sm2", "mean": 4.37, "tensor": [[3.18, 0, 0.42], [0, 4.94, 0], [0.48, 0, 5.0]]}, {"site": "Sm3", "mean": 4.38, "tensor": [[4.61, 0, -0.6], [0, 4.85, 0], [-0.33, 0, 3.68]]}, {"site": "Sb", "mean": -3.07, "tensor": [[-2.3, 0, -0.09], [0, -4.3, 0], [-0.06, 0, -2.61]]}, {"site": "O1", "mean": -3.15, "tensor": [[-4.05, 0, -0.22], [0, -3.32, 0], [-0.42, 0, -2.08]]}, {"site": "O2", "mean": -3.13, "tensor": [[-3.85, 0, 0.41], [0, -3.16, 0], [0.34, 0, -2.39]]}, {"site": "O3", "mean": -3.45, "tensor": [[-2.08, 0, 0.08], [0, -3.53, 0], [-0.09, 0, -4.76]]}], "infrared_active_frequencies_cm-1": [72, 76, 92, 103, 103, 105, 127, 140, 155, 229, 244, 345, 366, 380, 403, 410, 463, 512], "permittivity_that_each_adds": [0.0, 0.18, 4.07, 0.22, 2.64, 1.16, 1.05, 0.26, 0.94, 0.69, 1.21, 1.98, 0.31, 1.26, 0.02, 0.81, 0.23, 0.12], "other_optical_frequencies_cm-1": [50, 68, 86, 88, 102, 108, 109, 117, 121, 142, 164, 176, 260, 309, 366, 372, 382, 395, 456, 468, 527], "highest_polar_longitudinal_frequency_cm-1": 564}, "ground_state": {"method": "r²SCAN", "program": "our DFT code", "energy_above_hull_meV_per_atom": 23, "magnetic_order_without_4f_moments": "none"}, "notes_on_the_results": {"notes": ["The k-mesh may be coarse for the vibrations. It wasn't refined further, since a small error in their forces would change the static permittivity by under 4%.", "The least direct gap is only 1.19 eV in r²SCAN, whose gaps are usually too narrow, so the electronic permittivity and the figures that grow with it may be too large. In our tests r²SCAN's ε∞ was 7% above measurement in GaAs, but 29% in Cu₂O, whose band edge has d states.", "Of the 17.2 that the ions add to the mean permittivity, 4.07 comes from the vibration at 92 cm⁻¹ (kinetic energy 73% Sb and 27% Sm), 2.64 from that at 103 cm⁻¹ (55% Sb and 39% Sm) and 1.98 from that at 345 cm⁻¹ (93% O). The lowest vibration that adds 0.1 or more is at 76 cm⁻¹ (95% Sm), and adds 0.18. The polar vibrations' mean frequency, weighted by what each adds and taken over inverse squares, is 127 cm⁻¹.", "The lowest optical vibration's kinetic energy is 79% Sm and 18% Sb, and the highest one's 99% O.", "The structure's symmetry forbids piezoelectricity.", "The remaining notes are on the crystal's structure and ground state.", "At its size, the gap in r²SCAN is typically 20 to 40% too narrow, by our tests, and can be under half the real one."]}, "run_times": {"this_property": ["Our DFT code, r²SCAN DFPT Γ-point phonons, permittivity and Born charges with their ground state (14 atoms, 108 k-points, 1,024-point k-mesh for the field's response in a reduced basis): 27 min on 16 vCPUs (AMD EPYC)."]}}